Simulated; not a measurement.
{"property": "migration barrier of a dopant or an impurity", "host": "Si2N2O", "host_structure": "orthorhombic", "guest": "Ca", "defect": "interstitial Ca", "charge": 2, "unpaired_electrons": 0, "choice_of_charge": "Only this charge was tried. It needn't be the stable one at a given Fermi level.", "definition": "The highest point of the lowest path that was found on which the guest can travel without end in at least one direction, counted from the defect's lowest form (a form is a relaxed local minimum), at a fixed charge and spin. As for diffusion in equilibrium, the path needn't pass through that form, though a guest that starts there has to get out of it first. The guest may take a host atom's site while that atom stays beside it (within 3.3 Å for the lowest form, unless the path has a lower one, and about 4.7 Å on the way, or 0.3 Å more in the larger cell). It leaves out the energy to form the defect, and any trapping at others.", "method": "Plane-wave PAW DFT in our DFT code, on the host's r²SCAN lattice, with the supercell fixed and all atoms free. Forms were relaxed from many starts and joined by climbing-image elastic bands, in r²SCAN at 420 eV, in 80 sites with one mean-value k-point. The search then went on from its low forms and hops in 240 sites with the Γ point. In all it took 100 relaxations and 44 bands in r²SCAN. r²SCAN's barrier is from single points on the deciding structures, at 520 eV with one mean-value k-point. HSE06's adds to each of those the change from r²SCAN to HSE06 in the 80-site cell, where both relaxed the forms and the bands. HSE06 had no search of its own. The barrier has no spin polarisation. Single points at 420 eV, with the searches' k-points, then tested the lowest form and the highest saddle against r²SCAN's triplet and, if that lay under 2.5 eV above, against a start with opposite spins. Warnings about magnetism can come from those. A charged cell has a uniform background, and no correction, which would nearly cancel in a barrier. There is no zero-point, thermal, spin–orbit or added dispersion term.", "known_errors": "Against measured barriers of interstitials, r²SCAN missed 13 in covalent semiconductors, mostly silicon, by 0.11 eV on average (at worst 0.75 too low); 5 of H, Li and He in TiO₂, SnO₂ and In₂O₃ by 0.42 eV on average (at worst 1.15 too low); and 10 loosely measured ones, most in nitrides, by 0.43 eV on average (at worst 1.15 too low). HSE06 did about as well. None was of a halogen or in HfO₂, ZrO₂ or Al₂O₃, and a measured barrier can include trapping or be along a harder direction. The search can miss a lower form or path. A second one, with other random starts and twice the effort, moved 3 of 97 barriers by over 0.1 eV. VASP, on the same structures, came within 0.02 eV of 18 r²SCAN barriers of closed-shell defects in hosts with a gap, on average, and 0.11 at worst.", "migration_barrier_eV": {"r2SCAN": 1.03, "HSE06": 1.03}, "r2SCAN_barrier_is_for_travel": "along [0 0 1]", "directions": {"about": "These are r²SCAN's as relaxed, and those by extent count from form A. Directions and planes are in the conventional cell, and stand for their equivalents, which together may span more dimensions than one path does. All but the lowest had a lighter search, and so are upper bounds.", "r2SCAN_barriers_by_extent_of_travel_eV": {"along [0 0 1]": 1.03}}, "path": {"about": "Structures and energies here are r²SCAN's as relaxed, before the final single points, and energies count from form A. A letter stands for all of a form's copies by symmetry, and a hop may be taken either way. Up to five of the lowest forms are listed, with those on the path. Other atoms than those named may lie well off their sites.", "forms": {"A": {"r2SCAN_energy_eV": 0.0, "is": "Ca between the sites. Nearest to the guest are 3 O at 2.27 to 2.48 Å, 2 N at 2.48 Å and 2 N at 2.80 Å."}}, "hops": [{"hop": 1, "between": ["A", "A"], "largest_moves": "Ca by 2.8 Å", "r2SCAN_energies_along_it_eV": [0.0, 0.24, 0.78, 1.03, 0.75, 0.21, 0.0], "is_the_highest": true}], "a_sequence_of_hops_that_repeats": [1], "at_the_highest_saddle": "Nearest to the guest are 2 O at 2.17 to 2.22 Å and 2 N at 2.52 Å."}, "r2SCAN_as_relaxed_by_sites_in_the_supercell_eV": {"80": 0.97, "240": 1.03, "80, for the larger cell's form and saddle": 0.97}, "structures": {"about": "The cells are the host's r²SCAN ones. The atoms are those within 4.5 Å of the guest, in Å from it, as r²SCAN relaxed them. The saddle needn't lie beside the lowest form.", "space_group": "Cmc2_1 (36)", "conventional_cell_ang": [[8.884, 0.0, 0.0], [0.0, 5.501, 0.0], [0.0, 0.0, 4.856]], "supercell_ang": [[8.884, 11.003, 0.0], [8.884, -11.003, 0.0], [8.884, 0.0, -14.568]], "lowest_form": ["Ca 0.00 0.00 0.00", "O 0.00 2.27 -0.06", "O 0.00 -0.95 2.21", "O 0.00 -0.88 -2.32", "N 1.96 -1.40 -0.60", "N -1.96 -1.40 -0.60", "N -2.40 1.30 -0.63", "N 2.40 1.30 -0.63", "Si 2.96 -0.18 0.14", "Si -2.96 -0.17 0.14", "N 2.45 -0.01 1.78", "N -2.45 -0.01 1.78", "Si 1.61 -1.29 -2.31", "Si -1.61 -1.29 -2.31", "Si 1.62 2.65 0.14", "Si -1.62 2.65 0.14", "O 0.00 -3.13 -0.10", "Si 1.59 -1.29 2.58", "Si -1.59 -1.29 2.58", "Si 1.60 -2.95 0.15", "Si -1.60 -2.95 0.15", "N 1.96 2.74 1.81", "N -1.96 2.74 1.81", "N 1.96 -2.79 1.81", "N -1.96 -2.79 1.81", "N 2.49 -0.03 -3.06", "N -2.49 -0.03 -3.06", "Si 2.85 1.49 -2.31", "Si -2.85 1.49 -2.31", "Si 2.88 1.49 2.57", "Si -2.88 1.49 2.57"], "highest_saddle": ["Ca 0.00 0.00 0.00", "O 0.00 -1.77 1.25", "O 0.00 1.76 -1.37", "N -2.35 -0.67 0.62", "N 2.35 -0.67 0.62", "N -1.86 2.02 0.61", "N 1.86 2.02 0.61", "Si -1.63 2.03 -1.11", "Si 1.63 2.03 -1.11", "Si 1.63 -2.04 1.45", "Si -1.63 -2.04 1.45", "N -2.44 0.68 -1.79", "N 2.44 0.68 -1.79", "Si -2.87 -0.84 -1.05", "Si 2.87 -0.84 -1.05", "Si -2.86 0.82 1.40", "Si 2.86 0.82 1.40", "N 1.88 -2.05 -1.77", "N -1.88 -2.05 -1.77", "O 0.00 1.57 3.52", "N -2.48 0.66 3.06", "N 2.48 0.66 3.06", "O 0.00 -1.57 -3.70", "N -1.99 -3.47 0.63", "N 1.99 -3.47 0.63", "Si -1.58 -3.60 -1.04", "Si 1.58 -3.60 -1.04", "O 0.00 3.91 1.13", "O 0.00 -3.92 -1.23", "Si -1.56 3.58 1.39", "Si 1.56 3.58 1.39", "N -1.98 -2.11 3.09", "N 1.98 -2.11 3.09", "Si -1.57 -1.93 -3.48", "Si 1.57 -1.93 -3.48", "N -1.99 3.49 -1.83", "N 1.99 3.49 -1.83"]}, "warnings_in_any_run_including_those_set_aside": {"cutoff_below_recommended": "The cutoff of 420 eV is below the recommended 500 eV.", "neb_end_point": "The first end point is at least 6.693 eV higher than another geometry on the same side of the energy maximum, so the barrier from this end point is underestimated."}, "run_times": ["a first look at one charge, with several r²SCAN relaxations side by side, in our DFT code (81 atoms): 121 s on 16 vCPUs (AMD EPYC).", "a stretch of the search, which is many r²SCAN relaxations and elastic bands, in our DFT code, 2 runs (81 to 241 atoms): 1,312 to 3,346 s each on 16 vCPUs (AMD EPYC).", "r²SCAN single point, in our DFT code, 2 runs (81 atoms): 10 to 26 s each on 16 vCPUs (AMD EPYC).", "r²SCAN single point, at the higher cutoff and on the finer mesh, in our DFT code, 2 runs (241 atoms): 34 to 55 s each on 16 vCPUs (AMD EPYC).", "relaxations in r²SCAN and then in HSE06, in our DFT code (81 atoms): 49 s on 16 vCPUs (AMD EPYC).", "elastic bands in r²SCAN and then in HSE06, with their ends' relaxations, in our DFT code (81 atoms): 200 s on 16 vCPUs (AMD EPYC).", "HSE06 single point, in our DFT code (81 atoms): 34 s on 16 vCPUs (AMD EPYC).", "r²SCAN single points that test a closed shell against spin-polarised states, in our DFT code, 3 runs (81 to 241 atoms): 53 to 130 s each on 16 vCPUs (AMD EPYC)."]}